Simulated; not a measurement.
{"formula": "Mg3Cu2Zn2P4", "space_group": "P-3m1", "property": "electronic permittivity and Born charges", "method": {"name": "HSE06 perturbation theory, with the ions held, on the structure from r²SCAN", "program": "dft", "known_error": "In our tests of HSE06 on 19 crystals without moments, the electronic permittivity was typically 2% from the measured one, and at worst 35% too low."}, "notes": ["HSE06, or a U, can also open a gap in a crystal that is really a metal, and an insulator's response then doesn't apply to it.", "The indices and the reflectance, at normal incidence, hold well below the gap and above the vibrations, and the polarisability is by Clausius and Mossotti's relation. A single permittivity is a mean over directions, and the single index and the reflectance follow from the mean electronic permittivity. The principal indices are listed lowest first, and the birefringence is their spread.", "Tensors have x along a and y in the plane of a and b, and a Born tensor is that of the atom at its site's listed position, with a row for each direction of the field. An element's sites are numbered in the structure's order.", "The structure's stability wasn't tested in HSE06."], "caution": "Some of these results are doubtful; see the notes after them.", "values": {"electronic_permittivity": 11.7, "refractive_index": 3.43, "principal_refractive_indices": [3.423, 3.423, 3.431], "birefringence": 0.008, "reflectance_below_the_gap": 0.3, "electronic_polarisability_Å3_per_formula_unit": 33.4, "electronic_permittivity_tensor": [[11.7, 0, 0], [0, 11.7, 0], [0, 0, 11.8]], "born_charges_e": [{"site": "Mg1", "mean": 2.76, "tensor": [[2.67, 0, 0], [0, 2.67, 0], [0, 0, 2.95]]}, {"site": "Mg2", "mean": 2.79, "tensor": [[2.66, 0, 0], [0, 2.66, 0], [0, 0, 3.05]]}, {"site": "Cu", "mean": 0.52, "tensor": [[0.47, 0, 0], [0, 0.47, 0], [0, 0, 0.61]]}, {"site": "Zn", "mean": 1.83, "tensor": [[1.95, 0, 0], [0, 1.95, 0], [0, 0, 1.6]]}, {"site": "P1", "mean": -3.37, "tensor": [[-3.3, 0, 0], [0, -3.3, 0], [0, 0, -3.52]]}, {"site": "P2", "mean": -3.15, "tensor": [[-3.11, 0, 0], [0, -3.11, 0], [0, 0, -3.22]]}]}, "structure": {"cell": {"a": 3.911, "c": 13.509}, "sites": [["Mg", "1a", 0, 0, 0], ["Mg", "2c", 0, 0, 0.2588], ["Cu", "2d", "1/3", "2/3", 0.1335], ["Zn", "2d", "1/3", "2/3", 0.5643], ["P", "2d", "1/3", "2/3", 0.3769], ["P", "2d", "1/3", "2/3", 0.8705]], "relaxed_in": "r²SCAN", "starting_structure": "a calculated one from the Open Quantum Materials Database"}, "ground_state": {"method": "r²SCAN", "program": "dft", "energy_above_hull_meV_per_atom": 27, "magnetic_order": "none"}, "notes_on_the_results": {"notes": ["The crystal has no gap in r²SCAN, and a separate run found one of 0.15 eV in HSE06.", "Where the gap without exact exchange is narrow or closed, as it is here, HSE06's electronic permittivity can be far off.", "The remaining notes are on the crystal's structure and ground state.", "The ground state's bands, in r²SCAN, touch or overlap only slightly, and that functional can close a real gap."]}, "run_times": {"this_property": ["HSE06 single point (11 atoms, 72 k-points): 12 s on 16 vCPUs (AMD EPYC).", "HSE06 DFPT permittivity and Born charges with their ground state (11 atoms, 72 k-points, 2,400-point k-mesh for the field's response in a reduced basis, 9-point k-mesh for the exact exchange in that response): 31 min on 32 vCPUs (AMD EPYC).", "Together these used 17 vCPU-hours."]}}